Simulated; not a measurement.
{"formula": "K3Pb2Cl8", "space_group": "P-1", "property": "effective masses", "method": {"name": "r²SCAN+rVV10 without spin–orbit coupling or phonons, as the bare bands' conductivity masses, averaged over each edge's carriers at 300 K", "program": "The DFT code and BoltzTraP2 26.3.1", "known_error": "We have no test on magnets or on bands as narrow as its electrons' and holes', whose masses depend strongly on the functional, and whose real carriers often hop as small polarons."}, "notes": ["A carrier's mass is the harmonic mean over directions.", "The distance to the next band is the least at one k-point, among the states within 0.1 eV of the edge.", "The moments are held in their order, which a real crystal may have lost at 300 K. Another order, even of nearly the same energy, can halve or double a heavy mass.", "Values are capped at 50 mₑ. A heavier mass is only rough, and the interpolation's noise can make it far too light.", "The remaining notes are on the crystal's structure and ground state.", "r²SCAN+rVV10 can choose the wrong magnetic order, or give one to a crystal that really has none."], "caution": "Some of these results are doubtful; see the notes after them.", "values": {"electron_mass_mₑ": 13, "electron_masses_by_direction_mₑ": {"at 4° from c": 8.6, "at 3° from [1−10]": 10, "at 3° from [11−1]": 47}, "electron_density_of_states_mass_mₑ": 5.5, "effective_density_of_conduction_states_at_300_K_per_cm3": 3.2e+20, "distance_to_the_next_conduction_band_of_its_spin_eV": 3.42, "hole_mass_mₑ": 11, "hole_masses_by_direction_mₑ": {"at 5° from [1−11]": 7.2, "at 4° from [1−1−1]": 7.3, "at 2° from [11−1]": "over 50"}, "hole_density_of_states_mass_mₑ": 6.6, "effective_density_of_valence_states_at_300_K_per_cm3": 4.2e+20, "distance_to_the_next_valence_band_of_its_spin_eV": 0.11}, "structure": {"cell": {"a": 8.508, "b": 8.82, "c": 8.733, "alpha": 60.51, "beta": 60.46, "gamma": 62.06}, "sites": [["K", "1a", 0, 0, 0], ["K", "1d", 0.5, 0, 0], ["K", "1g", 0, 0.5, 0.5], ["Pb", "1c", 0, 0.5, 0], ["Pb", "1e", 0.5, 0.5, 0], ["Cl", "2i", 0.2159, 0.2877, 0.785], ["Cl", "2i", 0.231, 0.2845, 0.2174], ["Cl", "2i", 0.2358, 0.7115, 0.7896], ["Cl", "2i", 0.2689, 0.7325, 0.2156]], "relaxed_in": "r²SCAN+rVV10", "starting_structure": "a calculated one from the Materials Project"}, "ground_state": {"method": "r²SCAN+rVV10", "program": "dft", "energy_above_hull_meV_per_atom": 107, "magnetic_order": "antiferromagnetic", "kind_of_order_is_decided_in_this_method": false}, "notes_on_the_results": {"notes": ["Holes: 7.22 mₑ at 5° from [1−11], 7.32 at 4° from [1−1−1] and 430 at 2° from [11−1], with a harmonic mean of 10.8. Their density-of-states mass, with all bands and valleys, is 6.57 mₑ. At the edge's own wavevector, the next band of its spin lies 0.23 eV lower. Among the states within 0.1 eV of the edge, that vertical distance falls to about 0.11 eV.", "The gap of these bands, 0.32 eV, is well under HSE06's, 0.85, so their edges may be other states than the real ones, or have other shapes.", "The magnetic cell is twice as large as the crystal's primitive cell. That folds the bands, so the next band can be the same one, brought from another wavevector.", "The remaining notes are on the crystal's structure and ground state.", "The magnetic order is undecided, since the lowest states are too close to rank with confidence. The spins lie 8.5 Å or more apart and hardly couple, so they would be paramagnetic at all but the lowest temperatures.", "The gap depends on the order: in r²SCAN+rVV10 and on the same k-points, another state, with a net moment of 1.0 μB per formula unit, has a gap that is 0.14 eV narrower.", "In r²SCAN+rVV10, a gap as narrow as this crystal's is often half the real one, or less.", "By the formula's charges, its Pb has a partly filled s shell, so in the real crystal those ions may split into two valences, and have no moments. In our tests the lowest forms of BaBiO₃, SrBiO₃ and BiO₂ had two Bi sites and no moments."]}, "run_times": {"this_property": ["r²SCAN+rVV10 single point with band energies, 5 runs (26 atoms, 45 k-points, spin-polarised): from 30 s (bands at 7 k-points) to 4.7 min (bands at 320 k-points) on 16 vCPUs (AMD EPYC), summing to 12 min.", "BoltzTraP2, band interpolation and Boltzmann transport (26 atoms, 8 bands, 245 irreducible k-points): 3 s on 4 vCPUs (AMD EPYC).", "Together these used 3.2 vCPU-hours."]}}